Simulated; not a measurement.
{"formula": "LaIr3Ge2", "space_group": "P6/mmm", "property": "surface energy and work function", "of": {"face": "(1 1 -2 1)", "terminations": ["Ir, with LaIr2Ge2 at 1.14 Å beneath it as cut", "LaIr2Ge2, with Ir at 1.14 Å beneath it as cut"]}, "method": {"name": "r²SCAN on a slab", "program": "dft", "known_error": "In our r²SCAN tests, work functions were 0.2 eV too low on average and up to 0.7 (37 faces of 16 crystals), and five elements' mean surface energies within 21% of measurement; compounds' are untested."}, "notes": ["The surface stress is rough: in our test on one face of a metal, it went from 0.8 to 1.9 N/m with the mesh and the thickness.", "The slab's two sides differ, so its energy and stress are their means, and any pair of numbers is in the order of the terminations.", "The slab is bare and stoichiometric. A learned potential (PET-OMat) chose its cut and starting positions, from which r²SCAN relaxed it, with its middle held. A reconstruction may have been missed, and no other thickness was tried.", "The values leave out spin–orbit coupling."], "values": {"mean_surface_energy_J_per_m2": 1.44, "work_function_eV": [4.4, 4.18], "mean_tensile_surface_stress_averaged_over_directions_N_per_m": 2.5, "outer_atoms_move_out_from_slab_middle_A": [{"Ir": -0.53}, {"La": -0.12, "Ir": -0.19, "Ge": 0.2}]}, "structure": {"cell": {"a": 5.685, "c": 3.794}, "sites": [["La", "1a", 0, 0, 0], ["Ir", "3g", 0.5, 0, 0.5], ["Ge", "2c", "1/3", "2/3", 0]], "relaxed_in": "r²SCAN", "starting_structure": "a calculated one from the Materials Project", "slab": {"atoms": 30, "thickness_A": 11.4, "surface_cell": {"a": 6.83, "b": 6.83, "gamma": 92.2}}}, "ground_state": {"method": "r²SCAN", "program": "dft", "energy_above_hull_meV_per_atom": 9, "magnetic_order": "none"}, "notes_on_the_results": {"notes": ["The cut breaks 17.1 La–Ir (3.42 Å), 12.9 Ir–Ge (2.51 Å), 8.6 Ir–Ir (2.84 Å), 8.6 La–Ge (3.28 Å) and 2.1 La–La (3.79 Å) bonds per nm², for the two new faces together.", "Another cut of this face gives 1.41 J/m²."]}, "run_times": {"this_property": ["The learned potential PET-OMat, first guess at the structure, which DFT may not use (6 atoms): 9 s on 4 vCPUs (Intel Xeon).", "The learned potential PET-OMat, screening and relaxations of candidate slabs, 4 runs (at most 112 atoms): from 40 s (1 face) to 2.0 min (11 faces) on 16 vCPUs, summing to 4.3 min.", "r²SCAN relaxation in a fixed cell, 6 runs (cell with vacuum): from 35 s (18 atoms, 70 k-points, 5 steps) to 2.4 min (60 atoms, 18 k-points, 6 steps) on 16 vCPUs (AMD EPYC), summing to 8.1 min.", "r²SCAN single point, 8 runs: from 25 s (12 atoms, 1,080 k-points) to 2.7 min (60 atoms, 32 k-points, cell with vacuum) on 16 vCPUs (AMD EPYC), summing to 10 min.", "r²SCAN single point, 3 runs: from 47 s (6 atoms, 2,100 k-points) to 11 min (12 atoms, 928 k-points) on 4 vCPUs, summing to 13 min.", "Together these used 6.9 vCPU-hours.", "These runs were for 6 cuts of its faces together."]}}